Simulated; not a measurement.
{"formula": "CeAsO3", "space_group": "P2_1/c", "property": "relaxed structure and formation energy", "method": {"name": "r²SCAN+U (U = 1 eV on Ce)", "program": "dft", "known_error": "On oxides and halides of Ce and uranium in our tests, it missed measured formation enthalpies by 0.04 eV per atom on average."}, "notes": ["A learned potential took the relaxation's first steps, and DFT finished it. No distortion of lower symmetry was looked for, except any that an order of spins or orbitals brings, so the crystal may be unstable against one.", "The hull is built from a list of measured and predicted phases of these elements, in the same method. Most of those were relaxed by a learned potential and then loosely by DFT, which in a few left the potential's cell as it was.", "The energies of the metals with a U, and of O₂, F₂ and Cl₂, each have a shift that is fitted to measured formation enthalpies.", "A label such as Ce1 counts that element's sites, in the structure's order.", "The formation energy is relative to Ce's fitted energy, black As (not its usual form) and O₂'s fitted energy.", "The electrons with a U may settle in several states, and this is the lowest that a search found in this cell. The moment on Ce is the spin alone, without the orbital moment, which opposes the spin and is usually larger.", "In our tests on UO₂, CeO₂ and CeF₃, the gap in r²SCAN+U was about 1 to 3 eV too narrow (against the measured gaps in Chen and Kaltsoyannis, J. Phys. Chem. C 126, 11426, 2022; Lukens et al., Chemical Science, 2023; and Itoh et al., Journal of Luminescence, 2009).", "r²SCAN+U can choose the wrong magnetic order, or give one to a crystal that really has none."], "caution": "Some of these results are doubtful; see the notes after them.", "values": {"formation_energy_eV_per_atom": -2.734, "energy_above_hull_meV_per_atom": 6, "band_gap_eV": 1.83, "gap_is_direct": true, "least_direct_gap_eV": 1.83, "density_g_per_cm3": 6.08, "volume_Å3_per_atom": 14.36, "magnetic_order": "ferromagnetic", "kind_of_order_is_decided_in_this_method": false, "net_moment_μB_per_formula_unit": 1.0, "dimensions_of_bonding": 3, "is_polar": false, "nearest_neighbours_Å": {"As–O": 1.74, "Ce–O": 2.38}, "neighbours": {"Ce1": "8 O at 2.38 to 2.70 Å and 3 As (1 at 3.30, 1 at 3.35 and 1 at 3.43 Å) [3 more As at 3.64 to 3.74 Å]", "Ce2": "9 O at 2.44 to 2.82 Å", "As1": "3 O (1 at 1.74, 1 at 1.78 and 1 at 1.79 Å) and 2 Ce at 3.30 and 3.35 Å", "As2": "3 O (1 at 1.74, 1 at 1.78 and 1 at 1.79 Å) [AsO₃ trigonal pyramid]", "O1, O2, O3 and O4": "1 As at 1.78 to 1.79 Å and 3 Ce at 2.38 to 2.82 Å", "O5": "1 As at 1.74 Å and 2 Ce at 2.49 and 2.55 Å", "O6": "1 As at 1.74 Å and 3 Ce (1 at 2.48, 1 at 2.79 and 1 at 2.80 Å)"}, "shortest_distances_of_other_pairs_Å": {"Ce–Ce": 3.9}, "lowest_mixture_of_other_formulas": [{"formula": "CeAsO4", "space_group": "P2_1/c", "share_of_atoms": 0.6, "formation_energy_eV_per_atom": -2.683, "structure_is_from": "the Materials Project"}, {"formula": "CeO2", "space_group": "Fm-3m", "share_of_atoms": 0.3, "formation_energy_eV_per_atom": -3.768, "structure_is_from": "the Materials Project"}, {"formula": "As", "share_of_atoms": 0.1}], "energy_above_that_mixture_meV_per_atom": 6}, "structure": {"cell": {"a": 9.097, "b": 7.835, "c": 8.286, "beta": 103.49}, "sites": [["Ce", "4e", 0.0123, 0.1881, 0.343], ["Ce", "4e", 0.4033, 0.1638, 0.7761], ["As", "4e", 0.205, 0.5173, 0.5485], ["As", "4e", 0.3122, 0.5896, 0.9379], ["O", "4e", 0.1115, 0.6076, 0.9114], ["O", "4e", 0.1321, 0.1726, 0.1173], ["O", "4e", 0.1557, 0.0322, 0.8321], ["O", "4e", 0.3125, 0.1364, 0.4577], ["O", "4e", 0.3805, 0.6339, 0.148], ["O", "4e", 0.395, 0.0383, 0.0887]], "relaxed_in": "r²SCAN+U (U = 1 eV on Ce)", "before_relaxation": {"source": "a calculated one from the Materials Project", "space_group": "P2_1/c", "cell": {"a": 9.157, "b": 7.835, "c": 8.352, "beta": 103.49}, "sites": [["Ce", "4e", 0.0129, 0.1878, 0.3428], ["Ce", "4e", 0.4022, 0.165, 0.7725], ["As", "4e", 0.2048, 0.5177, 0.5505], ["As", "4e", 0.3129, 0.5926, 0.9376], ["O", "4e", 0.1098, 0.608, 0.9092], ["O", "4e", 0.1312, 0.1768, 0.1181], ["O", "4e", 0.1558, 0.033, 0.8326], ["O", "4e", 0.3153, 0.1374, 0.4564], ["O", "4e", 0.3778, 0.6359, 0.1503], ["O", "4e", 0.3972, 0.0389, 0.0941]]}}, "notes_on_the_results": {"notes": ["The lowest orders that were compared lie within 1 meV per magnetic atom of each other, so in this method the crystal would order only below about 10 K, if at all, unless other pairs of spins couple more strongly.", "Through its 8 O, Ce1 shares a face with 1 Ce, edges with 6 Ce and 2 As, and corners with 1 Ce and 4 As. Through its 9 O, Ce2 shares a face with 1 Ce, edges with 6 Ce and 3 As, and corners with 1 Ce and 3 As. Through its 3 O, As1 shares edges with 3 Ce, and corners with 3 Ce. Through its 3 O, As2 shares edges with 2 Ce, and corners with 4 Ce.", "Learned potentials relaxed some other structures of this formula and put them higher, and DFT didn't calculate them, so one may still be lower. The nearest is in space group P2_1/m, and is estimated to lie about 20 meV per atom higher.", "The relaxed crystal is itself among the listed phases, one from the Materials Project, and the Materials Project or the COD lists a sample in its space group.", "The magnetic order is undecided, since the lowest states are too close to rank with confidence.", "Occupations of the f shells' natural orbitals, out of 1 for each spin, with U = 1 eV on Ce: Ce1, majority 0.99, 0.03, 0.02 × 2, 0.01 × 3 and minority 0.02 × 3, 0.01 × 4; Ce2, majority 1.00, 0.03, 0.02 × 2, 0.01 × 3 and minority 0.02 × 2, 0.01 × 4, 0.00.", "The band gap is direct, at the zone-boundary point k = (0.5, 0, 0). Both edges of the gap belong to the majority spin. The conduction bands are as low at Γ, to within 0.01 eV. Here k is in the reciprocal axes of the conventional cell."]}, "run_times": {"relaxation_and_ground_state": ["The learned potential PET-MAD, first guess at the structure, which DFT may not use (40 atoms): 23 s on 4 vCPUs (AMD EPYC).", "r²SCAN+U single point, 63 runs: from 37 s (40 atoms, 12 k-points, spin-polarised, light settings) to 10 min (40 atoms, 72 k-points, spin-polarised) on 16 vCPUs (AMD EPYC), summing to 2.4 h.", "r²SCAN+U search for the lowest filling of the orbitals (40 atoms, 6 k-points, spin-polarised, light settings): 4.8 min on 16 vCPUs (AMD EPYC).", "r²SCAN+U search for the lowest filling of the orbitals (40 atoms, 6 k-points, spin-polarised, light settings): 2.9 min on 4 vCPUs (AMD EPYC).", "r²SCAN+U relaxation (40 atoms, 3×3×3 k-mesh, spin-polarised, 7 steps): 9.4 min on 16 vCPUs (AMD EPYC).", "r²SCAN+U single point with band energies, 2 runs (40 atoms, 72 k-points, spin-polarised): 4.1 min (bands at 33 k-points) and 7.1 min (bands at 58 k-points) on 16 vCPUs (AMD EPYC).", "Together these used 45 vCPU-hours."]}}